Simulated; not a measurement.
{"formula": "Mg5ZnO6", "space_group": "C2/m", "property": "Seebeck coefficient against doping and temperature", "of": {"carriers": "electrons"}, "method": {"name": "Boltzmann equation at a constant relaxation time, on r²SCAN's bands with spin–orbit coupling", "program": "The DFT code and BoltzTraP2 26.3.1"}, "notes": ["BoltzTraP2 interpolated the bands from 251 k-points that symmetry leaves distinct, and misses further points near the edges by about 1 meV.", "Each mass is that of one parabolic band with as many electrons and the same conductivity or Seebeck coefficient.", "The values without an axis are for grains of all orientations side by side. In so low a symmetry the axes are the conductivity's principal ones, which are found anew at each doping and temperature.", "While one sign of carrier conducts, the coefficient depends on how the relaxation time changes with energy, and not on its length. The second set of values has scattering in proportion to the density of states, which in doped crystals missed measurements by more, nearly always falling short, and sometimes had the wrong sign.", "The highest power factor is sought among the dopings of 10¹⁷ to 10²¹ per cm³ that give the coefficient the carriers' own sign, and leave the Fermi level within 0.5 eV of the gap.", "Doping only moves the Fermi level in the static crystal's bands, which is crude at 10²¹ per cm³. Phonon drag and polarons are left out, and whether the crystal can be so doped or so heated isn't calculated.", "The remaining notes are on the crystal's structure and ground state.", "The gap in r²SCAN is typically 20 to 30% too narrow, by our tests."], "caution": "Some of these results are doubtful; see the notes after them.", "values": {"net_doping_per_cm3": [1e+18, 1e+19, 1e+20, 1e+21], "seebeck_coefficient_microvolt_per_K": {"300 K": [-360, -174, -50, null], "600 K": [-450, -257, -95, null], "900 K": [-504, -308, -133, null]}, "seebeck_coefficient_with_scattering_by_density_of_states_microvolt_per_K": {"300 K": [-310, -134, -30, null], "600 K": [-401, -210, -62, null], "900 K": [-453, -259, -92, null]}, "seebeck_coefficient_by_axis_microvolt_per_K": {"best conducting": {"300 K": [-360, -174, -50, null], "600 K": [-450, -257, -95, null], "900 K": [-504, -308, -133, null]}, "second": {"300 K": [-360, -174, -50, null], "600 K": [-450, -257, -95, null], "900 K": [-504, -308, -133, null]}, "third": {"300 K": [-360, -174, -50, null], "600 K": [-450, -257, -95, null], "900 K": [-504, -308, -132, null]}}, "conductivity_over_relaxation_time_1e18_per_ohm_m_s": {"300 K": [0.078, 0.77, 7.2, null], "600 K": [0.076, 0.75, 7.1, null], "900 K": [0.073, 0.73, 7.0, null]}, "conductivity_over_relaxation_time_by_axis_1e18_per_ohm_m_s": {"best conducting": {"300 K": [0.079, 0.78, 7.3, null], "600 K": [0.076, 0.76, 7.2, null], "900 K": [0.074, 0.74, 7.1, null]}, "second": {"300 K": [0.078, 0.77, 7.2, null], "600 K": [0.075, 0.75, 7.1, null], "900 K": [0.073, 0.73, 7.0, null]}, "third": {"300 K": [0.078, 0.77, 7.2, null], "600 K": [0.075, 0.75, 7.1, null], "900 K": [0.073, 0.73, 6.9, null]}}, "fermi_level_above_the_conduction_band_bottom_eV": {"300 K": [-0.04, 0.03, 0.21, null], "600 K": [-0.14, -0.01, 0.2, null], "900 K": [-0.26, -0.07, 0.18, null]}, "conductivity_mass_in_electron_masses": {"300 K": [0.36, 0.36, 0.39, null], "600 K": [0.37, 0.37, 0.39, null], "900 K": [0.38, 0.39, 0.4, null]}, "seebeck_mass_in_electron_masses": {"300 K": [0.35, 0.36, 0.36, null], "600 K": [0.36, 0.36, 0.37, null], "900 K": [0.36, 0.36, 0.37, null]}, "highest_power_factor_over_relaxation_time_1e10_W_per_m_K2_s": {"300 K": 2.5, "600 K": 6.8, "900 K": 12}, "doping_at_that_power_factor_per_cm3": {"300 K": 2e+19, "600 K": 5e+19, "900 K": 1e+20}, "seebeck_coefficient_at_that_power_factor_microvolt_per_K": {"300 K": -129, "600 K": -131, "900 K": -135}, "gap_of_these_bands_eV": 4.46}, "structure": {"cell": {"a": 5.164, "b": 8.94, "c": 5.163, "beta": 109.51}, "sites": [["Mg", "2a", 0, 0, 0], ["Mg", "4g", 0, 0.3346, 0], ["Mg", "4h", 0, 0.1669, 0.5], ["Zn", "2d", 0, 0.5, 0.5], ["O", "4i", 0.2467, 0, 0.7535], ["O", "8j", 0.2472, 0.1687, 0.2479]], "relaxed_in": "r²SCAN", "starting_structure": "a calculated one from the Alexandria database"}, "ground_state": {"method": "r²SCAN", "program": "dft", "energy_above_hull_meV_per_atom": 15, "magnetic_order": "none"}, "notes_on_the_results": {"notes": ["The bands have a gap of 4.46 eV, against a gap of 4.46 eV without spin–orbit coupling.", "Within 0.3 eV of their bottom, the conduction bands have minima at Γ (one valley).", "A null Seebeck coefficient at one doping is where the Fermi level would lie over 0.5 eV beyond the gap, which wasn't calculated."], "on_the_method": {"known_error": "In our only tests with gaps over 1 eV in r²SCAN, on three oxides and TiCoSb, whose gaps reach 2.2 eV, it fell short of all 14 measured coefficients, typically by a third."}}, "run_times": {"this_property": ["r²SCAN+SOC single point with band energies, 3 runs (12 atoms, 84 k-points): from 12 s (bands at 42 k-points) to 19 s (bands at 149 k-points) on 16 vCPUs (AMD EPYC), summing to 45 s.", "BoltzTraP2, band interpolation and Boltzmann transport (12 atoms, 6 bands, 251 irreducible k-points): 12 s on 4 vCPUs (AMD EPYC).", "BoltzTraP2, band interpolation and search for valleys (12 atoms, 6 bands, 251 irreducible k-points): 6 s on 4 vCPUs (AMD EPYC).", "Together these used 13 vCPU-minutes."]}}